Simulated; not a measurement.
{"formula": "Sr2IrGe", "space_group": "Amm2", "property": "orbital make-up of the electronic states", "method": {"name": "r²SCAN, with Löwdin's projections of the states", "program": "our DFT code", "known_error": "In our tests on 61 crystals, our DFT code and VASP agreed within 0.05 eV on a centre and 1 point on a share nine times in ten, but another choice of orbitals often changes a share by 10 to 60% of itself, and typically moves a centre by 0.1 eV, or by 0.3 for an early metal's d and 0.7 for a metal's p."}, "notes": ["Our DFT code projects the states on free atoms' orbitals, made orthogonal by Löwdin's method, and our own script averages over energy, so counts and shares are approximate.", "A shell's centre is the mean energy of the middle 80% of its filled states, over all its element's atoms, and its marks are the means around their 10% and 90% points. Its count includes its share of the bonds, so a formally empty shell has one too.", "Energies are from the Fermi level, and states are counted down to −12 eV, or −17 for Ge 4s and Ge 4p. A shell may have gaps between its marks, so its centre is a mean and needn't be a level. Weight in a distant band can pull a mark far out, and the centre too.", "Densities of states are of both spins, and are converged to about 5%, except beside narrow peaks and in dips. Those at the Fermi level are averaged over about 0.1 eV, so beside a steep edge they take in its tail.", "The rest of the states lies in shells that aren't named, such as most elements' outer s, or in no orbital, as between the atoms. Most metals' empty p shells aren't projected on, so their neighbours' counts and shares take in part of that weight.", "The empty d shell of Sr is projected on for the shares, and not for the counts.", "The d shell of Sr is wide enough to take in part of the neighbours' states, so its weight at the Fermi level can be too high.", "These states are calculated without spin–orbit coupling, which would split Ir 5d."], "caution": "The crystal's structure or ground state is in some doubt; see the notes after the results.", "values": {"filled_shells": {"Ir 5d": {"electrons_per_atom": 8.5, "centre_eV": -2.19, "lower_mark_eV": -3.6, "upper_mark_eV": -1.0}, "Ge 4s": {"electrons_per_atom": 1.6, "centre_eV": -8.75, "lower_mark_eV": -9.4, "upper_mark_eV": -4.5}, "Ge 4p": {"electrons_per_atom": 3.5, "centre_eV": -2.65, "lower_mark_eV": -4.3, "upper_mark_eV": -0.5}}, "states_at_the_fermi_level_per_eV_per_atom": 0.48, "mean_states_per_eV_per_atom_in_ranges_from_the_fermi_level": {"−1.5 to 0 eV": 0.58, "−0.3 to 0 eV": 0.56, "0 to 0.3 eV": 0.5, "0 to 1.5 eV": 0.67}, "shares_at_the_fermi_level_percent": {"Sr 4d": 32, "Ir 5d": 27, "Ge 4p": 27, "Ge 4s": 1, "the rest": 14}, "states_at_the_fermi_level_per_eV_per_atom_of_its_element": {"Sr 4d": 0.3, "Ir 5d": 0.52, "Ge 4s": 0.013, "Ge 4p": 0.51}}, "structure": {"cell": {"a": 4.335, "b": 4.786, "c": 10.839}, "sites": [["Sr", "2a", 0, 0, 0], ["Sr", "2b", 0.5, 0, 0.2889], ["Ir", "2a", 0, 0, 0.694], ["Ge", "2b", 0.5, 0, 0.5963]], "relaxed_in": "r²SCAN", "starting_structure": "a calculated one from the Open Quantum Materials Database"}, "ground_state": {"method": "r²SCAN", "program": "our DFT code", "energy_above_hull_meV_per_atom": 51, "magnetic_order": "none"}, "notes_on_the_results": {"notes": ["Within 1.5 eV of the Fermi level the density of states, per eV and atom and averaged over about 0.1 eV, is highest (1.07) at the lower end of that range. Within 1.5 eV of the Fermi level it is lowest (0.24) at −0.65 eV.", "The remaining notes are on the crystal's structure and ground state.", "Another structure of this formula, one from Alexandria in space group R3m, lies 6 meV per atom below the crystal."]}, "run_times": {"this_property": ["Our DFT code, r²SCAN single point with density of states, 2 runs (4 atoms, 8×8×8 k-mesh, 15×15×15 k-mesh for the density of states): 20 to 22 s each on 16 vCPUs (AMD EPYC).", "Of these, the runs added for the analysis of the shells (methods run: r²SCAN) used 5.9 vCPU-minutes.", "Of these, the runs added for the analysis of the Fermi level (methods run: r²SCAN) used 5.3 vCPU-minutes.", "A calculation may also rest on runs that weren't added for it."]}}